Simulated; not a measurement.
{"formula": "CaLaCr2O6", "space_group": "Pmn2_1", "property": "orbital make-up of the electronic states", "method": {"name": "r²SCAN+U (U = 1 eV on Cr), with Löwdin's projections of the states", "program": "our DFT code", "known_error": "In our tests on eleven compounds of Cr to Ni, VASP's U, which acts on other orbitals than our DFT code's, gave the d states 1 to 9 points more of the valence edge, in one made the lowest empty state another band's, and moved the d states' centre up by up to 0.4 eV and the anion's p down by up to 0.6 in the five where those were compared, while another choice of orbitals often changes a share by 10 to 60% of itself."}, "notes": ["Our DFT code projects the states on free atoms' orbitals, made orthogonal by Löwdin's method, and our own script averages over energy, so counts and shares are approximate.", "A shell's centre is the mean energy of the middle 80% of its filled states, over all its element's atoms, and its marks are the means around their 10% and 90% points. Its count includes its share of the bonds, so a formally empty shell has one too.", "What a shell has below the lowest energy that is counted, as in the 2s bands of N, O and F, is left out, so its count can be short.", "Energies are from the valence-band top, and states are counted down to −12 eV. A shell may have gaps between its marks, so its centre is a mean and needn't be a level. Weight in a distant band can pull a mark far out, and the centre too.", "The U lowers the filled states of the shell that it acts on and raises the empty ones, so these figures depend on its size.", "The shares of the highest filled and the lowest empty state are means over any states that are degenerate with them. Those within 0.3 eV can differ, since a flatter band nearby can outweigh that state.", "The rest of the states lies in shells that aren't named, such as most elements' outer s, or in no orbital, as between the atoms. Most metals' empty p shells aren't projected on, so their neighbours' counts and shares take in part of that weight.", "The empty d shell of Ca is projected on for the shares, and not for the counts.", "The d shells of Ca and La are wide enough to take in part of the neighbours' states, so their weight in the filled states can be too high.", "The f shell of La is empty in the free atom, so its count is mixed in from other states, and its weight in the filled states depends much on the projection.", "The remaining notes are on the crystal's structure and ground state.", "In our tests on oxides, the gap in r²SCAN with a U missed measured ones by 0.5 eV on average, and was about as often too wide as too narrow.", "r²SCAN+U can choose the wrong magnetic order, or give one to a crystal that really has none."], "caution": "The crystal's structure or ground state is in some doubt; see the notes after the results.", "values": {"filled_shells": {"La 5d": {"electrons_per_atom": 1.2, "centre_eV": -3.59, "lower_mark_eV": -5.3, "upper_mark_eV": -1.3}, "La 4f": {"electrons_per_atom": 0.2, "centre_eV": -2.49, "lower_mark_eV": -4.7, "upper_mark_eV": -0.8}, "Cr 3d": {"electrons_per_atom": 4.0, "centre_eV": -2.87, "lower_mark_eV": -5.2, "upper_mark_eV": -0.2}, "O 2p": {"electrons_per_atom": 5.0, "centre_eV": -3.11, "lower_mark_eV": -5.2, "upper_mark_eV": -1.1}}, "shares_within_0.3_eV_of_the_valence_band_top_percent": {"Cr 3d": 56, "O 2p": 38, "La 5d": 2, "Ca 3d": 1, "La 4f": 1, "the rest": 3}, "shares_within_0.3_eV_of_the_conduction_band_bottom_percent": {"Cr 3d": 62, "O 2p": 32, "La 5d": 2, "Ca 3d": 1, "the rest": 4}, "shares_of_the_highest_filled_state_percent": {"Cr 3d": 48, "O 2p": 46, "La 4f": 1, "the rest": 3}, "shares_of_the_lowest_empty_state_percent": {"Cr 3d": 65, "O 2p": 28, "La 5d": 3, "the rest": 4}}, "structure": {"cell": {"a": 7.723, "b": 5.372, "c": 5.375}, "sites": [["Ca", "2a", 0, 0.2157, 0], ["La", "2a", 0, 0.7287, 0.4919], ["Cr", "4b", 0.2496, 0.2512, 0.4942], ["O", "2a", 0, 0.2602, 0.5642], ["O", "2a", 0, 0.764, 0.9352], ["O", "4b", 0.2132, 0.4653, 0.2083], ["O", "4b", 0.2189, 0.9705, 0.2732]], "relaxed_in": "r²SCAN+U (U = 1 eV on Cr)", "starting_structure": "a calculated one from the Materials Project"}, "ground_state": {"method": "r²SCAN+U", "program": "our DFT code", "energy_above_hull_meV_per_atom": 23, "magnetic_order": "antiferromagnetic"}, "notes_on_the_results": {"notes": ["The remaining notes are on the crystal's structure and ground state.", "In its magnetic order, a distortion strains the crystal by up to 0.7% and shifts atoms by up to 0.03 Å, which is averaged out in the structure that is given.", "The electrons with a U may settle in several states, and this is the lowest that a search found in this cell."]}, "run_times": {"this_property": ["Our DFT code, r²SCAN+U single point with density of states, 2 runs (40 atoms, 4×4×4 k-mesh, 448-point k-mesh for the density of states, spin-polarised): 6.1 to 7.5 min each on 16 vCPUs (AMD EPYC).", "Of these, the runs added for the analysis of the shells (methods run: r²SCAN+U) used 97 vCPU-minutes.", "Of these, the runs added for the analysis of the band edges (methods run: r²SCAN+U) used 2.0 vCPU-hours.", "A calculation may also rest on runs that weren't added for it."]}}